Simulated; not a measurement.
{"formula": "Zr3N4", "space_group": "Pnma", "property": "point defect", "of": {"defect": "interstitial Li"}, "method": {"name": "HSE06 supercell at one k-point, with the atoms held where r²SCAN left them after a search in PBEsol, and corrected for its size", "program": "VASP 6.6.1, with our DFT code for the band gap and the permittivities, and pydefect 0.10.1 for the correction", "known_error": "This sort of defect wasn't checked systematically, but donors' levels deeper than 0.1 eV were 0.3 eV from measured ones on average, and anion vacancies' 0.5 eV."}, "notes": ["Charges from +1 to −1 were calculated, in a supercell of 84 atoms whose images lie 9.8 Å apart. There, at one mean-value k-point, away from Γ, VASP relaxed eight defect structures with PBEsol, and then, with r²SCAN, the best at each charge that the defect held. A relaxation stops, often at its first step in the second functional, once it is predicted to gain under 4 meV more in the first or 8 meV in the second, and that gain is counted. One that runs out of steps may have up to 50 meV left. The size correction (after Kumagai and Oba) uses a static permittivity of 46 to 70 by axis.", "Only its likeliest places were calculated, so a lower one may have been missed. Only the nearest neighbours are listed, so longer bonds may be left out.", "A shallow level's depth isn't the hybrid's own, since the model takes its mass and permittivity from the study in r²SCAN.", "The remaining notes are on the crystal's structure and ground state.", "The gap in r²SCAN is typically 20 to 30% too narrow, by our tests."], "caution": "Some of these results are doubtful; see the notes after them.", "structure": {"cell": {"a": 9.797, "b": 3.282, "c": 10.817}, "sites": [["Zr", "4c", 0.0691, 0.25, 0.1249], ["Zr", "4c", 0.1069, 0.25, 0.5935], ["Zr", "4c", 0.2308, 0.25, 0.8529], ["N", "4c", 0.006, 0.25, 0.7745], ["N", "4c", 0.2624, 0.25, 0.2151], ["N", "4c", 0.3567, 0.25, 0.4819], ["N", "4c", 0.397, 0.25, 0.9723]], "relaxed_in": "r²SCAN", "starting_structure": "a calculated one from the Materials Project"}, "values": {"host_band_gap_eV": 1.98, "stable_charges": [1, 0], "transition_levels": [{"charges": "+1/0", "above_valence_band_eV": 1.98, "below_conduction_band_eV": 0.0, "kind": "shallow donor"}]}, "ground_state": {"method": "r²SCAN", "program": "our DFT code", "energy_above_hull_meV_per_atom": 0, "magnetic_order": "none"}, "notes_on_the_results": {"notes": ["VASP then ran HSE06 on two of the defect's structures and on the perfect cell, with the atoms held. Those are the states that were stable in r²SCAN or might become so, and the hybrid hasn't tested any other charge. The valence-band top is the perfect cell's highest level, moved by r²SCAN's step from its k-point to the true top, and the gap of 2.0 eV is HSE06's by our DFT code.", "As the Fermi level rises through the gap, the defect's charge goes from +1 to 0. (+1/0) is shallow: no deeper state of its electron was found, and a hydrogen-like model with a calculated band mass of 1.7 free-electron masses binds it by under 0.01 eV. No negative state was found to be stable in the gap.", "Counting from the valence-band top, the study from r²SCAN's energies, in the same gap, has (+1/0) shallow, under 0.01 eV from the conduction-band bottom by a hydrogen-like model.", "At a charge of +1, it has 5 N at 2.15 Å and 1 Zr at 2.48 Å.", "In HSE06 some of the charge is in a band at a charge of 0, so that state is left out.", "These further numbers aren't settled. A state at a charge of 0 isn't counted, since some of the charge is in a band. If it is counted, then by HSE06's own states, at +1 and 0, (+1/0) lies 0.10 eV below the conduction-band bottom. The energy of so spread an electron depends on the cell. At its one k-point, the perfect crystal's lowest empty level lies 0.19 eV above the conduction-band bottom, and the electron gains up to 0.13 eV by exchange with itself."]}, "run_times": {"this_property": ["Our DFT code, r²SCAN single point (28 atoms, 32 k-points): 14 s on 4 vCPUs (AMD EPYC).", "Our DFT code, HSE06 single point with band energies (28 atoms, 48 k-points, bands at 1 k-point): 4.0 min on 16 vCPUs (AMD EPYC).", "Our DFT code, r²SCAN single point with band energies (28 atoms, 81 k-points, bands at 4 k-points): 9 s on 16 vCPUs (AMD EPYC).", "Our DFT code, r²SCAN DFPT Γ-point phonons, permittivity and Born charges with their ground state (28 atoms, 84 k-points, further k-points of its own for the field's response): 3.0 min on 16 vCPUs (AMD EPYC).", "pydefect, finite-size charge corrections, 9 runs: 2 to 3 s each on 4 vCPUs (AMD EPYC), summing to 22 s.", "Its runs, timed or not, include those on the perfect crystal, and the semilocal search for the defect's structures."]}}